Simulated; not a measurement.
{"formula": "KLi3GeO4", "space_group": "P-1", "property": "dielectric response", "method": {"name": "r²SCAN perturbation theory, at 0 K", "program": "dft", "known_error": "In our tests against measurements, in r²SCAN, electronic permittivities of main-group and closed-shell compounds were typically 4% too high (65 crystals), and static ones under 20 were 4% off (85, mostly measured at room temperature)."}, "notes": ["The indices and the reflectance, at normal incidence, hold well below the gap and above the vibrations, and the polarisability is by Clausius and Mossotti's relation. A single permittivity is a mean over directions, and the single index and the reflectance follow from the mean electronic permittivity. The principal indices are listed lowest first, and the birefringence is their spread.", "Tensors have x along a and y in the plane of a and b, and a Born tensor is that of the atom at its site's listed position, with a row for each direction of the field. An element's sites are numbered in the structure's order.", "The listed frequencies are harmonic, at Γ and transverse, with each degenerate set given once. Stability away from Γ wasn't calculated.", "The remaining notes are on the crystal's structure and ground state.", "The gap in r²SCAN is typically 20 to 30% too narrow, by our tests."], "structure": {"cell": {"a": 5.83, "b": 7.447, "c": 9.889, "alpha": 83.47, "beta": 76.48, "gamma": 79.65}, "sites": [["K", "2i", 0.0014, 0.3836, 0.3845], ["K", "2i", 0.0414, 0.1412, 0.128], ["Li", "2i", 0.1897, 0.4485, 0.8969], ["Li", "2i", 0.1959, 0.1755, 0.6465], ["Li", "2i", 0.1889, 0.9439, 0.3958], ["Li", "2i", 0.4305, 0.0478, 0.8761], ["Li", "2i", 0.4645, 0.5744, 0.3714], ["Li", "2i", 0.4763, 0.322, 0.1136], ["Ge", "2i", 0.1655, 0.7061, 0.1484], ["Ge", "2i", 0.4427, 0.7907, 0.6342], ["O", "2i", 0.1401, 0.2038, 0.8491], ["O", "2i", 0.1787, 0.7111, 0.3244], ["O", "2i", 0.19, 0.9352, 0.593], ["O", "2i", 0.1929, 0.4859, 0.0905], ["O", "2i", 0.3482, 0.6093, 0.7573], ["O", "2i", 0.363, 0.8376, 0.0343], ["O", "2i", 0.3813, 0.3265, 0.5093], ["O", "2i", 0.3934, 0.1037, 0.278]], "relaxed_in": "r²SCAN", "starting_structure": "a measured one from the Crystallography Open Database"}, "values": {"static_permittivity": 7.79, "electronic_permittivity": 2.76, "ionic_permittivity": 5.03, "refractive_index": 1.66, "principal_refractive_indices": [1.654, 1.663, 1.666], "birefringence": 0.011, "reflectance_below_the_gap": 0.062, "electronic_polarisability_Å3_per_formula_unit": 9.03, "static_permittivity_tensor": [[8.26, -0.31, -0.56], [-0.31, 7.71, -0.85], [-0.56, -0.85, 7.4]], "electronic_permittivity_tensor": [[2.77, -0.01, -0.01], [-0.01, 2.75, -0.01], [-0.01, -0.01, 2.76]], "born_charges_e": [{"site": "K1", "mean": 1.17, "tensor": [[1.25, -0.01, 0], [-0.01, 1.12, -0.05], [-0.05, -0.05, 1.13]]}, {"site": "K2", "mean": 1.17, "tensor": [[1.13, -0.01, 0.03], [0.02, 1.2, 0.02], [0.03, 0.02, 1.18]]}, {"site": "Li1", "mean": 1.03, "tensor": [[1.09, 0.11, 0.03], [0.19, 0.95, 0.03], [-0.02, -0.04, 1.05]]}, {"site": "Li2", "mean": 0.96, "tensor": [[0.88, -0.08, -0.18], [-0.06, 1.0, 0.08], [-0.19, -0.01, 1.01]]}, {"site": "Li3", "mean": 1.05, "tensor": [[1.15, 0.06, 0.05], [-0.02, 1.03, -0.09], [0.11, 0.1, 0.98]]}, {"site": "Li4", "mean": 1.09, "tensor": [[1.11, 0.06, 0.07], [-0.01, 1.12, 0.03], [-0.06, -0.03, 1.03]]}, {"site": "Li5", "mean": 0.98, "tensor": [[0.94, -0.03, 0.04], [0.04, 1.08, 0.04], [0.2, 0, 0.92]]}, {"site": "Li6", "mean": 0.97, "tensor": [[0.89, -0.11, -0.01], [-0.15, 0.89, -0.06], [-0.03, 0.01, 1.11]]}, {"site": "Ge1", "mean": 2.76, "tensor": [[2.71, 0.01, -0.05], [0, 2.75, 0.07], [-0.03, 0.04, 2.83]]}, {"site": "Ge2", "mean": 2.77, "tensor": [[2.71, -0.06, -0.02], [-0.03, 2.79, -0.07], [0.03, -0.02, 2.81]]}, {"site": "O1", "mean": -1.75, "tensor": [[-2.09, 0.28, 0], [0.31, -1.65, -0.07], [-0.01, 0, -1.52]]}, {"site": "O2", "mean": -1.74, "tensor": [[-1.55, 0.01, -0.26], [0.05, -1.53, -0.04], [-0.24, -0.08, -2.12]]}, {"site": "O3", "mean": -1.75, "tensor": [[-1.96, 0.35, -0.11], [0.4, -1.78, 0.16], [-0.14, 0.1, -1.51]]}, {"site": "O4", "mean": -1.74, "tensor": [[-1.52, 0, -0.04], [-0.12, -2.1, -0.23], [-0.04, -0.19, -1.6]]}, {"site": "O5", "mean": -1.74, "tensor": [[-1.56, -0.16, 0.19], [-0.16, -1.8, 0.37], [0.14, 0.36, -1.87]]}, {"site": "O6", "mean": -1.77, "tensor": [[-1.76, -0.3, 0.28], [-0.23, -1.72, 0.2], [0.35, 0.24, -1.83]]}, {"site": "O7", "mean": -1.73, "tensor": [[-1.53, 0.15, 0.23], [0.05, -1.7, -0.26], [0.17, -0.31, -1.95]]}, {"site": "O8", "mean": -1.74, "tensor": [[-1.91, -0.27, -0.23], [-0.27, -1.66, -0.13], [-0.21, -0.13, -1.65]]}], "infrared_active_frequencies_cm-1": [105, 115, 120, 130, 145, 163, 166, 171, 183, 202, 203, 214, 219, 227, 237, 243, 249, 266, 280, 285, 307, 319, 330, 335, 343, 350, 367, 381, 403, 409, 418, 443, 461, 469, 480, 499, 509, 515, 524, 529, 534, 541, 560, 689, 702, 704, 705, 722, 743, 759, 764], "permittivity_that_each_adds": [0.25, 0.16, 0.08, 0.29, 0.16, 0.22, 0.04, 0.12, 0.09, 0.11, 0.0, 0.01, 0.01, 0.2, 0.08, 0.06, 0.42, 0.15, 0.36, 0.08, 0.1, 0.24, 0.07, 0.02, 0.06, 0.03, 0.07, 0.07, 0.01, 0.03, 0.09, 0.0, 0.23, 0.15, 0.07, 0.07, 0.08, 0.07, 0.15, 0.03, 0.02, 0.07, 0.01, 0.05, 0.11, 0.03, 0.12, 0.08, 0.03, 0.0, 0.01], "other_optical_frequencies_cm-1": [89, 94, 120, 126, 131, 138, 143, 155, 165, 170, 182, 184, 202, 204, 220, 228, 239, 245, 262, 271, 275, 285, 296, 309, 332, 342, 353, 362, 380, 381, 394, 413, 420, 433, 454, 465, 472, 475, 497, 505, 518, 521, 528, 536, 549, 558, 688, 688, 712, 724, 738, 741, 758, 774], "highest_polar_longitudinal_frequency_cm-1": 809}, "ground_state": {"method": "r²SCAN", "program": "dft", "energy_above_hull_meV_per_atom": 0, "magnetic_order": "none"}, "notes_on_the_results": {"notes": ["Of the 5.03 that the ions add to the mean permittivity, 0.42 comes from the vibration at 249 cm⁻¹ (kinetic energy 67% Li and 24% O). The lowest vibration that adds 0.1 or more is at 105 cm⁻¹ (82% K), and adds 0.25. The polar vibrations' mean frequency, weighted by what each adds and taken over inverse squares, is 208 cm⁻¹.", "The lowest optical vibration's kinetic energy is 47% K, 28% Ge and 23% O, and the highest one's 81% O and 11% Ge.", "The structure's symmetry forbids piezoelectricity."]}, "run_times": {"this_property": ["r²SCAN DFPT Γ-point phonons, permittivity and Born charges with their ground state (36 atoms, 30 k-points, further k-points of its own for the field's response): 68 s on 16 vCPUs (AMD EPYC)."]}}